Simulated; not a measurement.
{"formula": "Fr2PtS2", "space_group": "Immm", "property": "band gap", "method": {"name": "HSE06, without phonons or spin–orbit coupling, but for the values that name the coupling", "program": "dft", "known_error": "In our tests on nine compounds of Pd, Pt or Ir without moments, none an oxide, fluoride or chloride, HSE06 missed the measured gap by 0.3 eV on average, either way."}, "notes": ["HSE06's band edges were sought on its k-mesh, at points where the ground state's bands lie at or near their edges, and where its own levels pointed to a narrower gap. So a place that symmetry doesn't fix is usually taken from those bands, and is only rough.", "The change that spin–orbit coupling makes to the gap is from HSE06 made self-consistent with it.", "Coordinates of k are in the reciprocal axes of the conventional cell.", "The remaining notes are on the crystal's structure and ground state.", "Nearly all the compounds of Fr from which the hull is built are copies of like elements' compounds, so a missing competing phase is likelier than usual."], "values": {"band_gap_eV": 2.26, "gap_type": "indirect", "valence_top_at": "Γ", "conduction_bottom_at": "near k = (0.29, 0.51, 0)", "least_direct_gap_eV": 2.69, "least_direct_gap_at": "near k = (0.5, 0.3, 0.5)", "band_gap_with_spin_orbit_eV": 2.26, "least_direct_gap_with_spin_orbit_eV": 2.65}, "structure": {"cell": {"a": 3.726, "b": 7.496, "c": 10.622}, "sites": [["Fr", "4i", 0, 0, 0.3082], ["Pt", "2b", 0, 0.5, 0.5], ["S", "4g", 0, 0.2002, 0]], "relaxed_in": "r²SCAN+rVV10", "starting_structure": "a guess, made by putting other elements into another crystal's structure, with its cell estimated from like compounds, by learned potentials and a fit to DFT's volumes"}, "ground_state": {"method": "r²SCAN+rVV10", "program": "dft", "energy_above_hull_meV_per_atom": 0, "band_gap_eV": 1.41, "band_gap_with_spin_orbit_eV": 1.41, "magnetic_order": "none"}, "run_times": {"this_property": ["HSE06 single point with band energies, 2 runs (5 atoms): 15 s (135 k-points, bands at 11 k-points) and 15 s (45 k-points, bands at 2 k-points) on 16 vCPUs (Intel Xeon).", "HSE06+SOC single point with band energies (5 atoms, 45 k-points, bands at 2 k-points): 8.8 min on 32 vCPUs (Intel Xeon).", "Together these used 4.9 vCPU-hours."]}}